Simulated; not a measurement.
{"formula": "Pd6Cu5As", "space_group": "Immm", "property": "orbital make-up of the electronic states", "method": {"name": "r²SCAN, with Löwdin's projections of the states", "program": "our DFT code", "known_error": "In our tests on 61 crystals, our DFT code and VASP agreed within 0.05 eV on a centre and 1 point on a share nine times in ten, but another choice of orbitals often changes a share by 10 to 60% of itself, and typically moves a centre by 0.1 eV, or by 0.3 for an early metal's d and 0.7 for a metal's p."}, "notes": ["Our DFT code projects the states on free atoms' orbitals, made orthogonal by Löwdin's method, and our own script averages over energy, so counts and shares are approximate.", "A shell's centre is the mean energy of the middle 80% of its filled states, over all its element's atoms, and its marks are the means around their 10% and 90% points. Its count includes its share of the bonds, so a formally empty shell has one too.", "Energies are from the Fermi level, and states are counted down to −12 eV, or −17 for As 4s and As 4p. A shell may have gaps between its marks, so its centre is a mean and needn't be a level. Weight in a distant band can pull a mark far out, and the centre too.", "Densities of states are of both spins, and are converged to about 5%, except beside narrow peaks and in dips. Those at the Fermi level are averaged over about 0.1 eV, so beside a steep edge they take in its tail.", "The rest of the states lies in shells that aren't named, such as most elements' outer s, or in no orbital, as between the atoms. Most metals' empty p shells aren't projected on, so their neighbours' counts and shares take in part of that weight."], "values": {"filled_shells": {"Pd 4d": {"electrons_per_atom": 9.4, "centre_eV": -3.09, "lower_mark_eV": -5.1, "upper_mark_eV": -1.1}, "Cu 3d": {"electrons_per_atom": 9.8, "centre_eV": -2.24, "lower_mark_eV": -4.0, "upper_mark_eV": -1.1}, "As 4s": {"electrons_per_atom": 1.6, "centre_eV": -12.2, "lower_mark_eV": -13.1, "upper_mark_eV": -3.4}, "As 4p": {"electrons_per_atom": 3.4, "centre_eV": -5.31, "lower_mark_eV": -7.0, "upper_mark_eV": -1.2}}, "states_at_the_fermi_level_per_eV_per_atom": 0.29, "mean_states_per_eV_per_atom_in_ranges_from_the_fermi_level": {"−1.5 to 0 eV": 1.39, "−0.3 to 0 eV": 0.29, "0 to 0.3 eV": 0.28, "0 to 1.5 eV": 0.31}, "shares_at_the_fermi_level_percent": {"Pd 4d": 38, "Cu 3d": 20, "As 4p": 13, "As 4s": 2, "the rest": 26}, "states_at_the_fermi_level_per_eV_per_atom_of_its_element": {"Pd 4d": 0.22, "Cu 3d": 0.14, "As 4s": 0.076, "As 4p": 0.46}}, "structure": {"cell": {"a": 4.094, "b": 6.512, "c": 12.17}, "sites": [["Pd", "4g", 0, 0.265, 0], ["Pd", "8l", 0, 0.2394, 0.3371], ["Cu", "2b", 0, 0.5, 0.5], ["Cu", "4i", 0, 0, 0.1626], ["Cu", "4j", 0.5, 0, 0.3163], ["As", "2c", 0.5, 0.5, 0]], "relaxed_in": "r²SCAN", "starting_structure": "a calculated one from the Alexandria database"}, "ground_state": {"method": "r²SCAN", "program": "our DFT code", "energy_above_hull_meV_per_atom": 0, "magnetic_order": "none"}, "notes_on_the_results": {"notes": ["Within 1.5 eV of the Fermi level the density of states, per eV and atom and averaged over about 0.1 eV, is highest (3.21) at −1.45 eV. Within 1.5 eV of the Fermi level it is lowest (0.25) at +1.35 eV."]}, "run_times": {"this_property": ["Our DFT code, r²SCAN single point with density of states (12 atoms, 9×9×9 k-mesh, 17×17×17 k-mesh for the density of states): 1.8 min on 16 vCPUs (AMD EPYC)."]}}